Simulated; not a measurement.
{"formula": "La2Zr2O7", "space_group": "Fd-3m", "property": "relaxed structure and ground state", "method": {"name": "r²SCAN+D3", "program": "dft", "in_general": "The crystal is relaxed with density functional theory in a plane-wave PAW code, using r²SCAN+D3, with spin. That is r²SCAN, a meta-GGA functional, with the D3(BJ) correction for dispersion forces. DFT starts from a learned potential's guess (PET-MAD or PET-OMat) where that lies near the starting structure, and from the starting structure too where the guess goes far. A few collinear magnetic orders are tried wherever a moment survives, and the relaxation keeps the starting symmetry unless such an order lowers it. All this is at 0 K, for perfectly ordered crystals, without zero-point energy, spin–orbit coupling or a Hubbard U. D3 adds an attraction between pairs of atoms, whose strength goes by their elements and their numbers of neighbours. It is used with Becke–Johnson damping and without its three-body term. D4 has one, but its pair terms differ too, since they depend on charges and have other fitted numbers. In the binding between layers, chains or molecules, that difference outweighed the triples in about half of 38 crystals that we compared. For some elements the pairs' strength can change abruptly with the number of neighbours, which put steps of up to 75 meV per atom in the energies of their measured crystals as we scaled the cells. Such steps turned up with Cr, Mn, Fe, Co, Ni, Ge, Mo, Tc, Ru, Pd, In, Sn, W, Re, Tl and Pb, though seldom with some of them."}, "values": {"volume_Å3_per_atom": 14.26, "density_g_per_cm3": 6.06, "formation_energy_eV_per_atom": -3.834, "band_gap_eV": 4.56, "least_direct_gap_eV": 4.56, "magnetic_order": "none"}, "structure": {"origin_choice": 2, "cell": {"a": 10.786}, "sites": [["La", "16c", 0, 0, 0], ["Zr", "16d", 0.5, 0.5, 0.5], ["O", "8a", 0.125, 0.125, 0.125], ["O", "48f", 0.4182, 0.125, 0.125]], "relaxed_in": "r²SCAN+D3", "starting_structure": "a measured one from the Crystallography Open Database", "before_relaxation": {"space_group": "Fd-3m", "origin_choice": 2, "cell": {"a": 10.786}, "sites": [["La", "16c", 0, 0, 0], ["Zr", "16d", 0.5, 0.5, 0.5], ["O", "8a", 0.125, 0.125, 0.125], ["O", "48f", 0.42, 0.125, 0.125]]}}, "measured": ["Measured at an unlisted temperature: a = 10.786 Å (Deiseroth and Müller-Buschbaum, Zeitschrift für anorganische und allgemeine Chemie, 1970; COD 2002248). The relaxed volume is the same. In the measured cell, the relaxed fractional coordinates put every atom within 0.02 Å of its measured place."], "notes_on_the_results": {"notes": ["Relaxed La₂Zr₂O₇: space group Fd-3m, 22 atoms in the primitive cell, 14.26 Å³ per atom, 6.06 g/cm³", "Neighbours: La has 8 O (2 at 2.34 and 6 at 2.63 Å, the nearest two 180° apart). Zr has 6 O at 2.10 Å [ZrO₆ octahedron, angles 83 to 97°]. O1 has 4 La at 2.34 Å. O2 has 2 Zr at 2.10 Å (130° apart) and 2 La at 2.63 Å. The shortest La–La distance is 3.81 Å, La–Zr 3.81 Å and Zr–Zr 3.81 Å.", "Formation energy: −3.834 eV per atom, from double hcp La (space group P6_3/mmc), ω-Zr (space group P6/mmm; r²SCAN+D3 puts this form 16 meV per atom lower than hcp Zr) and O₂ molecules.", "Magnetism: no moments survive from a start with parallel spins.", "Band gap (r²SCAN+D3): 4.56 eV, direct, at Γ."]}, "run_times": {"this_calculation": ["r²SCAN+D3 single point, 2 runs (22 atoms): 9 s (3×3×3 k-mesh, spin-polarised) and 13 s (5×5×5 k-mesh) on 4 vCPUs (AMD EPYC).", "r²SCAN+D3 relaxation (22 atoms, 3×3×3 k-mesh, 4 steps): 7 s on 4 vCPUs (AMD EPYC).", "r²SCAN+D3 single point with band energies, 2 runs (22 atoms, 3×3×3 k-mesh): 5 s (bands at 5 k-points) and 9 s (bands at 20 k-points) on 4 vCPUs (AMD EPYC).", "s-dftd3, D3 dispersion energies at several volumes (22 atoms): 2 s on 4 vCPUs (AMD EPYC).", "Together these used 3.0 vCPU-minutes."]}}